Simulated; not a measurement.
{"formula": "Li3Ca2USe6", "space_group": "C2/m", "property": "band gap", "method": {"name": "HSE06, without phonons or spin–orbit coupling", "program": "dft", "known_error": "We have no test on such magnets, and in our tests on four magnetic dioxides of actinides HSE06 missed the measured gap by 0.3 eV on average."}, "notes": ["Whether the gap is direct is judged in the zone of the magnetic cell, which is twice as large as the crystal's primitive cell and folds its bands.", "Spin–orbit coupling, which is left out, splits a partly filled f shell, and may change this gap markedly.", "The remaining notes are on the crystal's structure and ground state.", "A partly filled 5f shell has several states in r²SCAN, and a calculation can end in one that is up to 0.1 eV per atom above the lowest, with another gap and another ranking of the magnetic orders.", "The ground state's moments on uranium are the spins alone, without the orbital moments that spin–orbit coupling brings. The real moments on uranium, and their order, may be quite different, or they may vanish.", "r²SCAN puts the filled 5f levels of uranium too high and the empty ones too low, so the real gap may be much wider than r²SCAN's.", "r²SCAN can choose the wrong magnetic order, or give one to a crystal that really has none."], "caution": "The crystal's structure or ground state is in some doubt; see the notes after the results.", "structure": {"cell": {"a": 7.102, "b": 12.372, "c": 6.859, "beta": 109.79}, "sites": [["Li", "2a", 0, 0, 0], ["Li", "4g", 0, 0.3479, 0], ["Ca", "4h", 0, 0.1683, 0.5], ["U", "2d", 0, 0.5, 0.5], ["Se", "4i", 0.2631, 0, 0.7463], ["Se", "8j", 0.2395, 0.3431, 0.7538]], "relaxed_in": "r²SCAN", "starting_structure": "a calculated one from the Alexandria database"}, "values": {"band_gap_eV": 2.35, "gap_type": "indirect, but nearly direct", "least_direct_gap_eV": 2.37, "band_gap_with_spin_orbit_eV": null}, "ground_state": {"method": "r²SCAN", "program": "dft", "energy_above_hull_meV_per_atom": 0, "band_gap_eV": 1.45, "band_gap_with_spin_orbit_eV": 1.24, "magnetic_order": "antiferromagnetic"}, "notes_on_the_results": {"notes": ["HSE06 with spin–orbit coupling isn't set up here for magnets. The change that the coupling makes in r²SCAN would leave a gap of 2.14 eV, but what it does to this partly filled shell there needn't hold in HSE06.", "The remaining notes are on the crystal's structure and ground state.", "The ground state's band edges weren't searched for again with spin–orbit coupling, so its gap with that may be too wide."]}, "run_times": {"this_property": ["HSE06 single point with band energies, 2 runs (24 atoms, 12 k-points, bands at 7 k-points, spin-polarised): 16 to 19 min each on 16 vCPUs (Intel Xeon).", "PBEsol+U single point, with its SCF unconverged (24 atoms, 9 k-points, spin-polarised): 98 s on 4 vCPUs (Intel Xeon).", "PBEsol+U single point, 2 runs (24 atoms, 9 k-points, spin-polarised): 26 s to 4.4 min each on 4 vCPUs (Intel Xeon).", "PBEsol+U search for the lowest filling of the orbitals (24 atoms, 9 k-points, spin-polarised, light settings): 72 s on 4 vCPUs (Intel Xeon).", "Together these used 10 vCPU-hours."]}}